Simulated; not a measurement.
{"formula": "CdSeO3·H2O", "space_group": "Pnma", "property": "orbital make-up of the electronic states", "method": {"name": "r²SCAN+rVV10, with Löwdin's projections of the states", "program": "our DFT code", "known_error": "In our tests on 61 crystals, our DFT code and VASP agreed within 0.05 eV on a centre and 1 point on a share nine times in ten, but another choice of orbitals often changes a share by 10 to 60% of itself, and typically moves a centre by 0.1 eV, or by 0.3 for an early metal's d and 0.7 for a metal's p."}, "notes": ["Our DFT code projects the states on free atoms' orbitals, made orthogonal by Löwdin's method, and our own script averages over energy, so counts and shares are approximate.", "A shell's centre is the mean energy of the middle 80% of its filled states, over all its element's atoms, and its marks are the means around their 10% and 90% points. Its count includes its share of the bonds, so a formally empty shell has one too.", "What a shell has below the lowest energy that is counted, as in the 2s bands of N, O and F, is left out, so its count can be short.", "In our tests against measurement (in arXiv:1505.05245 and arXiv:2007.11150), r²SCAN put the d states of Zn and Cd 1.6 to 3.2 eV too high.", "Energies are from the valence-band top, and states are counted down to −12 eV, or −17 for Cd 4d. A shell may have gaps between its marks, so its centre is a mean and needn't be a level. Weight in a distant band can pull a mark far out, and the centre too.", "The shares of the highest filled and the lowest empty state are means over any states that are degenerate with them. Those within 0.3 eV can differ, since a flatter band nearby can outweigh that state.", "The rest of the states lies in shells that aren't named, such as most elements' outer s, or in no orbital, as between the atoms. At the lowest empty state it is so large that the named shells are a poor description. Most metals' empty p shells aren't projected on, so their neighbours' counts and shares take in part of that weight.", "These states are calculated without spin–orbit coupling, which would split Se 4p.", "The remaining notes are on the crystal's structure and ground state.", "The gap in r²SCAN+rVV10 is typically 20 to 30% too narrow, by our tests."], "values": {"filled_shells": {"Cd 4d": {"electrons_per_atom": 9.9, "centre_eV": -6.05, "lower_mark_eV": -6.8, "upper_mark_eV": -4.0}, "H 1s": {"electrons_per_atom": 0.4, "centre_eV": -6.98, "lower_mark_eV": -7.5, "upper_mark_eV": -4.0}, "Se 4p": {"electrons_per_atom": 2.1, "centre_eV": -4.46, "lower_mark_eV": -6.9, "upper_mark_eV": -1.1}, "O 2p": {"electrons_per_atom": 5.0, "centre_eV": -2.82, "lower_mark_eV": -6.9, "upper_mark_eV": -0.6}}, "shares_within_0.3_eV_of_the_valence_band_top_percent": {"O 2p": 76, "Se 4p": 9, "Cd 4d": 5, "the rest": 11}, "shares_within_0.3_eV_of_the_conduction_band_bottom_percent": {"Se 4p": 46, "O 2p": 28, "H 1s": 2, "the rest": 23}, "shares_of_the_highest_filled_state_percent": {"O 2p": 76, "Se 4p": 9, "Cd 4d": 5, "the rest": 10}, "shares_of_the_lowest_empty_state_percent": {"O 2p": 14, "Se 4p": 14, "H 1s": 7, "the rest": 65}}, "structure": {"cell": {"a": 12.859, "b": 5.878, "c": 5.004}, "sites": [["Cd", "4c", 0.226, 0.25, 0.0964], ["H", "8d", 0.1072, 0.1187, 0.5431], ["Se", "4c", 0.4123, 0.25, 0.5056], ["O", "4c", 0.1009, 0.25, 0.4238], ["O", "4c", 0.3651, 0.25, 0.8145], ["O", "8d", 0.1551, 0.5314, 0.8507]], "relaxed_in": "r²SCAN+rVV10", "starting_structure": "a measured one from the Crystallography Open Database"}, "ground_state": {"method": "r²SCAN+rVV10", "program": "our DFT code", "energy_above_hull_meV_per_atom": 11, "magnetic_order": "none"}, "run_times": {"this_property": ["Our DFT code, r²SCAN+rVV10 single point with density of states (32 atoms, 75 k-points, 550-point k-mesh for the density of states): 54 s on 16 vCPUs (AMD EPYC)."]}}